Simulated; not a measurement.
{"formula": "Cd4Te3S", "space_group": "Pmm2", "property": "Raman spectrum", "method": {"name": "harmonic modes at Γ, from force constants by displacements in r²SCAN+rVV10, and Born charges and Raman tensors by perturbation theory in r²SCAN, with Placzek's formula for a powder's areas at 532 nm and 300 K, off resonance", "program": "The DFT code, with our own scripts for the modes, their symmetries and their areas", "known_error": "In our tests on 40 insulators, half of 110 measured Raman lines were met within 1.4%, and nine in ten within 7%; the line of largest area was the one that is measured strongest in 8 of 10 crystals (whose spectra we took from memory), and no efficiency was set against a measured one."}, "notes": ["Strongest means of largest area. Widths aren't calculated, and a narrow line may stand taller.", "Only a few kinds of bond are examined in naming a mode's motion, so it may also stretch others.", "Stability away from Γ wasn't calculated.", "The values leave out spin–orbit coupling.", "The remaining notes are on the crystal's structure and ground state.", "Without spin–orbit coupling, a narrow gap in r²SCAN+rVV10 of a compound of Sb, Te, Hg or Tl can be too wide as well as too narrow.", "With spin–orbit coupling a gap in r²SCAN+rVV10 is usually too narrow, so it needn't be nearer the real one than the gap without."], "caution": "Some of these results are doubtful; see the notes after them.", "structure": {"cell": {"a": 4.493, "b": 9.017, "c": 6.305}, "sites": [["Cd", "1a", 0, 0, 0], ["Cd", "1b", 0, 0.5, 0.0561], ["Cd", "2h", 0.5, 0.2697, 0.4989], ["Te", "1c", 0.5, 0, 0.2673], ["Te", "2g", 0, 0.2628, 0.7653], ["S", "1d", 0.5, 0.5, 0.2623]], "relaxed_in": "r²SCAN+rVV10", "starting_structure": "a calculated one, made by putting other elements into a structure from the Materials Project or the Crystallography Open Database and relaxing it with the learned potential PET-OMat"}, "values": {"lines_allowed_by_symmetry": 21, "strongest_line_cm-1": 100, "strongest_line_percent_of_area": 24, "strongest_line_efficiency_1e-9_per_cm_per_sr": 320, "total_efficiency_1e-9_per_cm_per_sr": 1400, "lines": [{"frequency_cm-1": 31, "symmetry": "B1", "area_percent_of_strongest": null, "kinetic_energy_and_motion": "Cd 58%, Te 42%"}, {"frequency_cm-1": 32, "symmetry": "A2", "area_percent_of_strongest": null, "kinetic_energy_and_motion": "Cd 53%, Te 47%"}, {"frequency_cm-1": 35, "symmetry": "B2", "area_percent_of_strongest": null, "kinetic_energy_and_motion": "Cd 65%, Te 34%"}, {"frequency_cm-1": 42, "symmetry": "B1", "area_percent_of_strongest": null, "kinetic_energy_and_motion": "Cd 82%"}, {"frequency_cm-1": 49, "symmetry": "A1", "area_percent_of_strongest": null, "kinetic_energy_and_motion": "Cd 69%, Te 28%"}, {"frequency_cm-1": 55, "symmetry": "B2", "area_percent_of_strongest": 36, "kinetic_energy_and_motion": "Cd 67%, Te 31%"}, {"frequency_cm-1": 100, "symmetry": "A1", "area_percent_of_strongest": 100, "kinetic_energy_and_motion": "Cd 62%, Te 36%"}, {"frequency_cm-1": 102, "symmetry": "B2", "area_percent_of_strongest": 3, "kinetic_energy_and_motion": "Cd 77%, Te 19%"}, {"frequency_cm-1": 129, "symmetry": "A1", "area_percent_of_strongest": 54, "kinetic_energy_and_motion": "Cd 79%, Te 21%"}, {"frequency_cm-1": 139, "symmetry": "A1", "area_percent_of_strongest": 53, "kinetic_energy_and_motion": "Te 52%, Cd 47%"}, {"frequency_cm-1": 142, "symmetry": "A1", "area_percent_of_strongest": 5, "kinetic_energy_and_motion": "Te 57%, Cd 43%"}, {"frequency_cm-1": 143, "symmetry": "B1", "area_percent_of_strongest": 5, "kinetic_energy_and_motion": "Cd 51%, Te 49%"}, {"frequency_cm-1": 143, "symmetry": "B2", "area_percent_of_strongest": 3, "kinetic_energy_and_motion": "Te 53%, Cd 46%"}, {"frequency_cm-1": 145, "symmetry": "B2", "area_percent_of_strongest": 2, "kinetic_energy_and_motion": "Te 62%, Cd 38%"}, {"frequency_cm-1": 147, "symmetry": "A2", "area_percent_of_strongest": 4, "kinetic_energy_and_motion": "Te 53%, Cd 47%"}, {"frequency_cm-1": 149, "symmetry": "B1", "area_percent_of_strongest": 4, "kinetic_energy_and_motion": "Te 57%, Cd 43%"}, {"frequency_cm-1": 156, "symmetry": "B2", "area_percent_of_strongest": 6, "kinetic_energy_and_motion": "Te 56%, Cd 44%"}, {"frequency_cm-1": 158, "symmetry": "A1", "area_percent_of_strongest": 81, "kinetic_energy_and_motion": "Te 60%, Cd 40%"}, {"frequency_cm-1": 231, "symmetry": "B1", "area_percent_of_strongest": 23, "kinetic_energy_and_motion": "S 85%; stretches Cd–S"}, {"frequency_cm-1": 245, "symmetry": "A1", "area_percent_of_strongest": 22, "kinetic_energy_and_motion": "S 90%; stretches Cd–S"}, {"frequency_cm-1": 259, "symmetry": "B2", "area_percent_of_strongest": 19, "kinetic_energy_and_motion": "S 88%; stretches Cd–S"}], "optical_modes_by_where_symmetry_allows_them": {"Raman": "2A2", "Raman and infrared": "7A1 + 5B1 + 7B2"}, "mean_electronic_permittivity": 7.15}, "ground_state": {"method": "r²SCAN+rVV10", "program": "dft", "energy_above_hull_meV_per_atom": 21, "magnetic_order": "none"}, "notes_on_the_results": {"notes": ["Its lines under 50 cm⁻¹ aren't counted among the strongest, in the shares or in the efficiencies. They lie close to the laser's own line, and their areas go nearly as the inverse square of an unsure frequency. As calculated, and in percent of the strongest line above 50 cm⁻¹, those areas are 4 at 31, 18 at 32, under 1 at 35, 10 at 42 and 48 at 49 cm⁻¹.", "The line at 158 cm⁻¹ is 81% as strong as the strongest, so a small error could make them change places.", "In the vibration at 100 cm⁻¹, with the largest move of an atom taken as 0.1 Å, the first-order changes of length include +0.05 Å for Cd–S (2.56 to 2.60 Å long) and −0.07 to +0.02 Å for Cd–Te (2.79 to 2.84 Å long, and changing most at 2.81).", "For the three strongest lines above 50 cm⁻¹, the sites with at least 15% of the kinetic energy are: Cd3 (50%) and Te2 (28%) in the A1 line at 100 cm⁻¹; Te2 (54%), Cd1 (19%) and Cd2 (18%) in the A1 line at 158 cm⁻¹; Cd3 (51%) and Te1 (16%) in the A1 line at 129 cm⁻¹. An element's sites are numbered in the structure's order.", "With a least direct gap of only 0.93 eV in r²SCAN+rVV10, the Raman strengths are rough, and in our test a gap of 1.2 eV gave ZnO the wrong strongest line. They grow fast as a gap narrows, so any error in the gap shows in them, and a laser of 2.33 eV that is near the real gap, or above it, gives other strengths, by resonance.", "Polar modes are given at their transverse frequencies, with only the Raman area that is scattered within about 15 cm⁻¹ of those. Their longitudinal and oblique waves scatter at other frequencies, up to 274 cm⁻¹, and are left out of the lines, the total and the shares.", "The remaining notes are on the crystal's structure and ground state.", "Another structure of this formula, one from Alexandria in space group Pmn2_1, lies 7 meV per atom below the crystal."]}, "run_times": {"this_property": ["r²SCAN+rVV10 finite-difference Γ-point phonons with their ground state (8 atoms, 96 k-points): 55 s on 16 vCPUs (AMD EPYC).", "r²SCAN DFPT permittivity and Born charges with their ground state (8 atoms, 96 k-points, 350-point k-mesh for the density and further k-points of its own for the field's response): 3.5 min on 4 vCPUs (AMD EPYC 9R45).", "r²SCAN DFPT Raman tensors and χ⁽²⁾ with their ground state (8 atoms, 60 k-points, 385-point k-mesh for the density and further k-points of its own for the field's response): 7.6 min on 16 vCPUs (AMD EPYC).", "Together these used 2.5 vCPU-hours."]}}